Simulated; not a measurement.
{"series": "Capture at the (+1/0) level of Au on a group-IV site, in several hosts", "what_changes": "the host", "about": "These values are gathered from the members' own records, and the series may have further members that aren't given here. A pair of members is compared in the methods that have both. The methods disagree on it if two put it in opposite orders, each by more than any stated margin, and it's otherwise too close to tell if one is within that margin. Signs are counted likewise. A percentage is null where the mean size is within the margin. Agreement between methods doesn't show that they're right.", "quantities": [{"quantity": "the level above the valence band, in eV", "methods_and_checks": ["DFT, in supercells of 120 to 224 sites, with the screened hybrid HSE06, r²SCAN with 1/ε∞ of exact exchange (DD-r²SCAN), the middle-range hybrid HISS and plain r²SCAN. Each has its own band edges and its own curves, along the line between the two charges' minima. A small v is a vacancy. HSE06's levels passed their lab check, missing 55 measured ones, mostly in Si, Ge and GaN, by 0.13 eV on average (10% of the gap), while HISS's and r²SCAN's failed it. HSE06's differences within a host missed by 0.14 eV, nearly their own mean size, its only three in oxides were about 0.4 eV too shallow, and no gate oxide or silicon nitride was checked."], "members": [{"member": "Au_Ge in germanium", "note": "Its own record has further notes.", "HSE06": 0.08, "DD-r²SCAN": 0.09, "HISS": 0.13}, {"member": "Au_Si in SiGe, ordered as zinc blende (the real alloy is random)", "note": "Its own record has further notes.", "HSE06": 0.17, "DD-r²SCAN": 0.19, "HISS": 0.29}, {"member": "Au_Si in silicon", "note": "Its own record has further notes.", "DD-r²SCAN": 0.27, "HISS": 0.39, "r²SCAN": 0.13}, {"member": "Au_Si in 3C-SiC", "HSE06": 0.55, "DD-r²SCAN": 0.66, "HISS": 0.68, "r²SCAN": 0.34}, {"member": "Au_Si in 4H-SiC", "note": "It lies on the hexagonal site of Si.", "HSE06": 0.49, "DD-r²SCAN": 0.59, "HISS": 0.6, "r²SCAN": 0.27}, {"member": "Au_C in diamond", "note": "Its own record has further notes.", "HSE06": 1.69, "DD-r²SCAN": 1.78, "HISS": 1.92, "r²SCAN": 1.3}]}, {"quantity": "the mean of the two charges' relaxation energies, in eV", "methods_and_checks": ["DFT, in supercells of 120 to 224 sites, with the screened hybrid HSE06, r²SCAN with 1/ε∞ of exact exchange (DD-r²SCAN), the middle-range hybrid HISS and plain r²SCAN. Each has its own band edges and its own curves, along the line between the two charges' minima. A small v is a vacancy. These missed their lab check: 20 in HSE06, mostly in GaN, were too large by 0.17 eV on average (53% of their mean), as an offset and not a factor, though changes within a host were good to 28%."], "members": [{"member": "Au_Ge in germanium", "note": "Its own record has further notes."}, {"member": "Au_Si in SiGe, ordered as zinc blende (the real alloy is random)", "note": "Its own record has further notes.", "HSE06": 0.12, "DD-r²SCAN": 0.1, "HISS": 0.1, "r²SCAN": 0.06}, {"member": "Au_Si in silicon", "note": "Its own record has further notes.", "HSE06": 0.11, "DD-r²SCAN": 0.09, "r²SCAN": 0.09}, {"member": "Au_Si in 3C-SiC", "HSE06": 0.22, "DD-r²SCAN": 0.22, "r²SCAN": 0.19}, {"member": "Au_Si in 4H-SiC", "note": "It lies on the hexagonal site of Si.", "HISS": 0.26, "r²SCAN": 0.2}, {"member": "Au_C in diamond", "note": "Its own record has further notes.", "HSE06": 0.17, "DD-r²SCAN": 0.17, "HISS": 0.19}]}, {"quantity": "the classical barrier to capturing an electron, in eV, where the level is in the gap and the curves give one under 2.5", "methods_and_checks": ["DFT, in supercells of 120 to 224 sites, with the screened hybrid HSE06, r²SCAN with 1/ε∞ of exact exchange (DD-r²SCAN), the middle-range hybrid HISS and plain r²SCAN. Each has its own band edges and its own curves, along the line between the two charges' minima. A small v is a vacancy. These missed their lab check: half of 16 in HSE06 were 0.12 to 2.3 eV where the measured activation energy is under 0.09, so a high one doesn't show that the real capture is slow."], "members": [{"member": "Au_Ge in germanium", "note": "Its own record has further notes. HSE06's is over 2.5. r²SCAN's rests on an extended curve."}, {"member": "Au_Si in SiGe, ordered as zinc blende (the real alloy is random)", "note": "Its own record has further notes. HSE06's is not found, as too few points count. DD-r²SCAN's rests on an extended curve."}, {"member": "Au_Si in silicon", "note": "Its own record has further notes. HSE06's is not found, as too few points count."}, {"member": "Au_Si in 3C-SiC"}, {"member": "Au_Si in 4H-SiC", "note": "It lies on the hexagonal site of Si. HSE06's is over 2.5."}, {"member": "Au_C in diamond", "note": "Its own record has further notes. HSE06's is over 2.5."}]}, {"quantity": "the classical barrier to capturing a hole, in eV, where the level is in the gap and the curves give one under 2.5", "methods_and_checks": ["DFT, in supercells of 120 to 224 sites, with the screened hybrid HSE06, r²SCAN with 1/ε∞ of exact exchange (DD-r²SCAN), the middle-range hybrid HISS and plain r²SCAN. Each has its own band edges and its own curves, along the line between the two charges' minima. A small v is a vacancy. These missed their lab check: half of 16 in HSE06 were 0.12 to 2.3 eV where the measured activation energy is under 0.09, so a high one doesn't show that the real capture is slow."], "members": [{"member": "Au_Ge in germanium", "note": "Its own record has further notes. HSE06's, HISS's and r²SCAN's rest on an extended curve.", "HSE06": 0.01, "DD-r²SCAN": 0.06, "HISS": 0.02, "r²SCAN": 0.01}, {"member": "Au_Si in SiGe, ordered as zinc blende (the real alloy is random)", "note": "Its own record has further notes. HSE06's, DD-r²SCAN's and HISS's rest on an extended curve.", "HSE06": 0.01, "DD-r²SCAN": 0.02, "HISS": 0.04, "r²SCAN": 0.0}, {"member": "Au_Si in silicon", "note": "Its own record has further notes. HSE06's, DD-r²SCAN's and r²SCAN's rest on an extended curve.", "DD-r²SCAN": 0.04, "r²SCAN": 0.0}, {"member": "Au_Si in 3C-SiC", "note": "HSE06's, DD-r²SCAN's and r²SCAN's rest on an extended curve.", "r²SCAN": 0.04}, {"member": "Au_Si in 4H-SiC", "note": "It lies on the hexagonal site of Si. HSE06's, DD-r²SCAN's and r²SCAN's rest on an extended curve.", "HSE06": 0.08, "r²SCAN": 0.01}, {"member": "Au_C in diamond", "note": "Its own record has further notes. HSE06's is over 2.5."}]}]}